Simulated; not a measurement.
{"fragment": "I2", "formula": "I2", "face": "CoSi(100)", "about": "Part of a network of reactions for the thermal atomic layer deposition of CoSi on itself. The slab was cut from the crystal at rev-vdW-DF2's lattice (a = 4.419 Å), and is 7.5 Å thick, with its lowest 50% of atoms held and Co and Si outermost. In rev-vdW-DF2 it had the lowest surface energy, by only 1 to 3%, of 29 endings of 6 low-index faces that aren't polar, each in its smallest cell, at chemical potentials midway between those of the film's equilibria with its two neighbouring solids. In rev-vdW-DF2's tests of this slab with Cl, CO and an adatom, a finer k-mesh than the energies' moved an energy of adsorption by up to 0.008 eV (0.5%), a wider cell (where the site was the same) by 0.005 eV (0.3%), and more held layers by 0.01 eV (0.7%), where the percentages are of those energies' mean size. The clean slab has no moment in rev-vdW-DF2, but r²SCAN+rVV10 has a magnetic state that is 20 meV an atom lower, which isn't used.", "method": "Plane-wave PAW DFT. rev-vdW-DF2 made the structures and vibrations, from starts that learned potentials proposed, and r²SCAN+rVV10, optB88-vdW and RPBE are single points on those structures. optB88-vdW is close kin to rev-vdW-DF2, so their agreement shows little, and RPBE has no dispersion, so it binds large fragments too weakly. A star marks what is adsorbed. Each fragment is alone in its cell on a clean face, where a film that grows is crowded and rough. Energies are electronic, with no zero-point energy unless they say so. The slab is Co48Si48, with its lowest 48 atoms held, in a cell of 1.17 nm² by 22.5 Å, with a dipole correction. Its k-mesh is 2×2 shifted for structures and 3×3 for energies, which are extrapolated from a Gaussian smearing of 0.2 eV. Each energy had a search for lower electronic states. rev-vdW-DF2's also tested for a magnet, and the other methods have spin only where it found one. Free molecules and solids were relaxed in rev-vdW-DF2 too, in cells and meshes of their own, and each method has one cutoff for them and the slab. Atoms count as bonded within 1.22 times the sum of their covalent radii plus 0.1 Å, and hollows of different stacking aren't told apart. Wavenumbers are with the slab held still, so by the reduced mass the stretch of a bond to one of its atoms is too low, by up to about half where that atom is much the lighter.", "search": "The learned potential PET-MAD relaxed 40 starts, which were made by docking it at random sites. Another learned potential relaxed 48 more starts. DFT relaxed 2 of the proposed structures.", "known_errors": ["Against 9 binding energies of H, O and small molecules on Ru, Rh and Ir, derived from measurements, the mean absolute error was 0.33 eV (29% of the mean size) in rev-vdW-DF2, 0.49 (43%) in r²SCAN+rVV10, 0.33 (29%) in optB88-vdW and 0.29 (25%) in RPBE. In rev-vdW-DF2, all of them were too strong. RPBE's error is mostly that of NH₃ and two alkanes, which it binds too weakly or not at all. In rev-vdW-DF2, 7 differences between them of over 0.2 eV (0.61 on average) were 25% off, and 100% had the right sign. So rev-vdW-DF2 missed our pass mark (0.2 eV and 25%, with differences under 50% off and 85% right in sign). Trends between faces are barely tested. No measured case had a halogen, a precursor or a large ligand, or was on Mo or a compound.", "A random 75 early fragments were searched again, about three times as hard and from another seed. In rev-vdW-DF2 that found a state over 0.1 eV lower (3% of a mean formation energy) in 6 of them, by at most 0.8 eV. The larger ones among them had had about 50 to 65 starts on PET-MAD, where later ones have 112."], "first_starts_that_became_something_else_on_PET-MAD": {"2 I*": 40}, "outcome": "No minimum was found in which it stays whole. In rev-vdW-DF2 the lowest of its starts relaxed to 2 I*.", "run_times": ["a search for a fragment's poses with the learned potential PET-MAD (98 atoms): 213 s on 16 vCPUs (AMD EPYC).", "relaxations with a learned potential, and not DFT (98 atoms): 8 s on one shared H100.", "rev-vdW-DF2 relaxation of a slab, 3 runs (96 to 98 atoms): 26 to 145 s each on 16 vCPUs (AMD EPYC).", "rev-vdW-DF2 single point on a slab, with a search for lower electronic states, 2 runs (96 atoms): 20 to 308 s each on 16 vCPUs (AMD EPYC).", "r²SCAN+rVV10 single point on a slab, with a search for lower electronic states (96 atoms): 140 s on 16 vCPUs (AMD EPYC).", "optB88-vdW single point on a slab, with a search for lower electronic states (96 atoms): 38 s on 16 vCPUs (AMD EPYC).", "RPBE single point on a slab, with a search for lower electronic states (96 atoms): 33 s on 16 vCPUs (AMD EPYC)."]}